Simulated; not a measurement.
{"formula": "Ce2OS2", "space_group": "Pnma", "property": "a calculation that gave no result", "of": {"calculation": "a fit to the energies of spin orders", "settings": {"transition": "Curie"}}, "method": {"name": "a fit to the energies of spin orders, for the crystal as relaxed in r²SCAN", "program": "The DFT code for the ground state"}, "notes": ["The remaining notes are on the crystal's structure and ground state.", "r²SCAN leaves the 4f electron of trivalent Ce at the Fermi level, which can make an insulator a metal. A partly filled 4f shell has several states in r²SCAN, and a calculation can end in one that is up to 0.1 eV per atom above the lowest.", "Beside the open 4f shell of trivalent Ce, Eu or Yb, the gap in r²SCAN usually opens at the 4f levels, and was 4 to 8 times too narrow in our tests on five oxides.", "r²SCAN can choose the wrong magnetic order, or give one to a crystal that really has none."], "caution": "The crystal's structure or ground state is in some doubt; see the notes after the results.", "structure": {"cell": {"a": 15.901, "b": 4.02, "c": 7.056}, "sites": [["Ce", "4c", 0.0402, 0.25, 0.2075], ["Ce", "4c", 0.1706, 0.25, 0.756], ["O", "4c", 0.033, 0.25, 0.8674], ["S", "4c", 0.3251, 0.25, 0.5423], ["S", "4c", 0.3955, 0.25, 0.0129]], "relaxed_in": "r²SCAN", "starting_structure": "a guess, made by putting other elements into another crystal's structure, and relaxing or resizing it with learned potentials"}, "ground_state": {"method": "r²SCAN", "program": "dft", "energy_above_hull_meV_per_atom": 0, "magnetic_order": "ferromagnetic", "kind_of_order_is_decided_in_this_method": false}, "notes_on_the_results": {"notes": ["The calculation in r²SCAN gave no ordering temperature. The couplings were to be fitted to the energies of collinear orders. 14 runs were made, in cells of up to 40 atoms, of which 3 are left out, for moments that changed their sizes or directions. The k-meshes have 24 to 40 points. That leaves too few to fix the couplings, so there are no values. Spins that turn over or change size with their order don't follow a Heisenberg model.", "The remaining notes are on the crystal's structure and ground state.", "The magnetic order is undecided, since the lowest states are too close to rank with confidence.", "The gap depends on the order: in r²SCAN and on the same k-points, another state, with opposed spins and no net moment, has a gap that is 0.17 eV wider."]}, "run_times": {"this_calculation": ["r²SCAN single point, with its SCF unconverged (20 atoms, 40 k-points, spin-polarised): 15 min on 4 vCPUs (Intel Xeon).", "r²SCAN single point, with its SCF unconverged (40 atoms, 24 k-points, spin-polarised): 3.5 min on 16 vCPUs (AMD EPYC).", "r²SCAN single point, 10 runs (spin-polarised): from 1.7 min to 79 min (both of those: 40 atoms, 24 k-points) on 16 vCPUs, summing to 2.9 h.", "r²SCAN single point, 4 runs (20 atoms, 40 k-points, spin-polarised): 6.0 to 12 min each on 4 vCPUs (Intel Xeon), summing to 38 min.", "Together these used 50 vCPU-hours."]}}